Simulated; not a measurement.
{"formula": "Mg2PaNpO8", "space_group": "Cmmm", "property": "orbital make-up of the electronic states", "method": {"name": "r²SCAN, with Löwdin's projections of the states", "program": "our DFT code", "known_error": "In our tests on 61 crystals, our DFT code and VASP agreed within 0.05 eV on a centre and 1 point on a share nine times in ten, but another choice of orbitals often changes a share by 10 to 60% of itself, and typically moves a centre by 0.1 eV, or by 0.3 for an early metal's d and 0.7 for a metal's p."}, "notes": ["Our DFT code projects the states on free atoms' orbitals, made orthogonal by Löwdin's method, and our own script averages over energy, so counts and shares are approximate.", "A shell's centre is the mean energy of the middle 80% of its filled states, over all its element's atoms, and its marks are the means around their 10% and 90% points. Its count includes its share of the bonds, so a formally empty shell has one too.", "What a shell has below the lowest energy that is counted, as in the 2s bands of N, O and F, is left out, so its count can be short.", "Energies are from the valence-band top, and states are counted down to −12 eV. A shell may have gaps between its marks, so its centre is a mean and needn't be a level. Weight in a distant band can pull a mark far out, and the centre too.", "In reality the 5f states of Pa and Np are much changed by spin–orbit coupling and by correlation, which are left out, so their figures are only a rough guide.", "The shares of the highest filled and the lowest empty state are means over any states that are degenerate with them. Those within 0.3 eV can differ, since a flatter band nearby can outweigh that state.", "The rest of the states lies in shells that aren't named, such as most elements' outer s, or in no orbital, as between the atoms. Most metals' empty p shells aren't projected on, so their neighbours' counts and shares take in part of that weight.", "The d shells of Pa and Np are wide enough to take in part of the neighbours' states, so their weight in the filled states can be too high.", "The remaining notes are on the crystal's structure and ground state.", "Few compounds of Pa have been made, so a missing competing phase is likelier than usual.", "Where empty 5f levels set the gap, that in r²SCAN can be far narrower than a hybrid functional's, and we haven't tested it against measurement.", "With spin–orbit coupling a gap in r²SCAN is usually too narrow, so it needn't be nearer the real one than the gap without."], "values": {"filled_shells": {"Pa 6d": {"electrons_per_atom": 1.6, "centre_eV": -3.45, "lower_mark_eV": -4.9, "upper_mark_eV": -1.9}, "Pa 5f": {"electrons_per_atom": 1.6, "centre_eV": -1.89, "lower_mark_eV": -3.5, "upper_mark_eV": -0.4}, "Np 6d": {"electrons_per_atom": 1.7, "centre_eV": -4.11, "lower_mark_eV": -5.0, "upper_mark_eV": -2.5}, "Np 5f": {"electrons_per_atom": 3.5, "centre_eV": -2.69, "lower_mark_eV": -4.0, "upper_mark_eV": -1.2}, "O 2p": {"electrons_per_atom": 4.7, "centre_eV": -2.69, "lower_mark_eV": -4.5, "upper_mark_eV": -1.1}}, "shares_within_0.3_eV_of_the_valence_band_top_percent": {"O 2p": 68, "Pa 5f": 20, "Np 5f": 2, "the rest": 9}, "shares_within_0.3_eV_of_the_conduction_band_bottom_percent": {"Np 5f": 97, "O 2p": 3}, "shares_of_the_highest_filled_state_percent": {"O 2p": 67, "Pa 5f": 20, "Np 5f": 3, "the rest": 9}, "shares_of_the_lowest_empty_state_percent": {"Np 5f": 97, "O 2p": 3}}, "structure": {"cell": {"a": 6.605, "b": 6.609, "c": 6.99}, "sites": [["Mg", "4k", 0, 0, 0.2409], ["Pa", "2b", 0.5, 0, 0], ["Np", "2c", 0.5, 0, 0.5], ["O", "4g", 0.1945, 0, 0], ["O", "4h", 0.211, 0, 0.5], ["O", "8n", 0, 0.3055, 0.2682]], "relaxed_in": "r²SCAN", "starting_structure": "a calculated one from the Alexandria database"}, "ground_state": {"method": "r²SCAN", "program": "our DFT code", "energy_above_hull_meV_per_atom": 58, "magnetic_order": "none"}, "run_times": {"this_property": ["Our DFT code, r²SCAN single point with density of states (12 atoms, 180 k-points, 1,152-point k-mesh for the density of states): 26 s on 16 vCPUs (Intel Xeon)."]}}